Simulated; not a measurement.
{"material": "amorphous Si₀.₉P₀.₁O₂.₀₅ on 4H-SiC", "family": "amorphous insulators on GaN and silicon carbide", "design": {"channel": "4H-SiC", "host": "Si", "guest": "P", "share": 0.1, "nitrogen": 0}, "what": "one cell of amorphous Si₀.₉P₀.₁O₂.₀₅", "formula": "O78P4Si34", "method": "Quenched from the melt with the learned potential PET-MAD, which also gave the vibrations, and relaxed with its cell in r²SCAN (our DFT code). The gap with vibrations is from one snapshot, so its difference from the gap at rest is noisy. A gap is at Γ. It passes over one filled level for every 20 anions, and up to as many empty ones that are spread over fewer than ten atoms. The optical permittivity is from r²SCAN in VASP.", "check_against_measurements": {"summary": "Barriers for holes were compared with 18 photoemission values from three groups, mostly of simple oxides on GaN. A change of insulator within one group's values was 0.63 eV off, against 1.03 eV for predicting no change, but among the metal oxides alone it was hardly better than predicting no change. Barriers for electrons failed the same check (1.6 eV off, no better than no change), and oxynitrides, the interface's own dipole and the other properties are unchecked.", "properties": {"barrier for holes": {"bar": "missed, with an error in a change of 0.63 eV, where 0.5 was allowed and predicting no change gives 1.03", "least_change_taken_as_resolved": "0.65 eV"}}, "failed": {"barrier for electrons": "an error in a change of 1.63 eV, against a bar of 0.50 and 1.60 for predicting no change"}}, "known_limit": "Against 12 measured cases on GaN and SiC, ten of this method's conduction edges were within about 0.8 eV, as often high as low. MgO's was about 3 eV too low, and that of an oxide of Al and Ti 1.5 eV too high. So a change in the barrier for electrons between insulators was no better than predicting none.", "caveats": ["By our own rule, a cell is partly crystallised if its cations' strongest Bragg peak is over half a perfect crystal's. Glassy ones have 0.15 to 0.4 of it, and some lie between.", "The hybrid's gaps of these glasses can miss those of real films by about 2 eV either way. Silica's is 9.9 eV against a measured 8.9 (Afanas'ev and Stesmans, 2000), and MgO's barriers on GaN are 2.3 eV for holes and 0.1 for electrons, against a measured 1.2 and 2.8 (Supardan and colleagues, 2019)."], "quench_ps": 13.8, "partly_crystallised": false, "density_g_cm3": 2.279, "optical_permittivity_zz": 2.157, "gap_ev": {"r2scan": 5.611, "hse06": 6.748, "dielectric_dependent_pbe0": 9.75, "dielectric_dependent_pbe0_with_vibrations": 9.311}, "cations": {"P": {"anions_around": 4.0, "median_bond_angstrom": 1.536}, "Si": {"anions_around": 4.029, "median_bond_angstrom": 1.619}}, "largest_force_left_ev_angstrom": 0.041, "structure_from_learned_potential": {"lattice_angstrom": [[11.919, 0.0, 0.0], [0.0, 11.919, 0.0], [0.0, 0.0, 11.919]], "sites_fractional": [["O", 0.8096, 0.0338, 0.2982], ["O", 0.4606, 0.2394, 0.469], ["O", 0.844, 0.2873, 0.2967], ["O", 0.9022, 0.7105, 0.3974], ["O", 0.0754, 0.5681, 0.7457], ["O", 0.5441, 0.541, 0.2692], ["O", 0.1541, 0.8481, 0.7532], ["Si", 0.1402, 0.426, 0.1983], ["O", 0.6217, 0.5938, 0.081], ["O", 0.9133, 0.9145, 0.4536], ["O", 0.498, 0.0846, 0.6228], ["O", 0.4921, 0.8479, 0.3502], ["O", 0.308, 0.1876, 0.999], ["O", 0.4368, 0.6631, 0.9656], ["Si", 0.0612, 0.2744, 0.9211], ["O", 0.0742, 0.4107, 0.9213], ["Si", 0.3854, 0.8061, 0.6781], ["Si", 0.1563, 0.8516, 0.6202], ["O", 0.1411, 0.474, 0.3249], ["O", 0.2066, 0.0103, 0.9031], ["O", 0.042, 0.8587, 0.927], ["Si", 0.0553, 0.2708, 0.5809], ["O", 0.3248, 0.0638, 0.4869], ["Si", 0.6802, 0.3607, 0.673], ["Si", 0.8046, 0.9861, 0.4241], ["O", 0.5789, 0.3913, 0.5881], ["Si", 0.5387, 0.697, 0.0465], ["O", 0.1299, 0.0723, 0.3923], ["O", 0.5679, 0.0721, 0.8242], ["Si", 0.0016, 0.7022, 0.0949], ["Si", 0.1177, 0.0796, 0.2602], ["Si", 0.883, 0.6094, 0.3089], ["O", 0.29, 0.8381, 0.2511], ["O", 0.9284, 0.0269, 0.9739], ["O", 0.5582, 0.5986, 0.7096], ["O", 0.9373, 0.2244, 0.9074], ["P", 0.9361, 0.2601, 0.2081], ["O", 0.4391, 0.4485, 0.4279], ["O", 0.6306, 0.2774, 0.7673], ["O", 0.6608, 0.1865, 0.2311], ["Si", 0.8237, 0.1674, 0.6128], ["O", 0.6291, 0.7854, 0.9893], ["Si", 0.5779, 0.6771, 0.5969], ["O", 0.0578, 0.371, 0.6711], ["O", 0.0351, 0.3272, 0.4571], ["P", 0.5784, 0.9415, 0.3536], ["O", 0.0747, 0.5318, 0.5346], ["O", 0.2264, 0.1313, 0.2006], ["O", 0.7374, 0.4719, 0.7283], ["Si", 0.4577, 0.0489, 0.7488], ["Si", 0.0461, 0.4593, 0.4246], ["Si", 0.6575, 0.5363, 0.1987], ["P", 0.6973, 0.7917, 0.8753], ["O", 0.1214, 0.7502, 0.1407], ["O", 0.7357, 0.1739, 0.9275], ["O", 0.5267, 0.0451, 0.4075], ["O", 0.5597, 0.6244, 0.4737], ["Si", 0.4487, 0.111, 0.5018], ["O", 0.4957, 0.7838, 0.6016], ["O", 0.0945, 0.808, 0.356], ["Si", 0.8515, 0.141, 0.9911], ["Si", 0.2266, 0.2238, 0.1012], ["O", 0.9139, 0.8079, 0.0826], ["O", 0.638, 0.3419, 0.3848], ["O", 0.3831, 0.6596, 0.3417], ["O", 0.0528, 0.7839, 0.5628], ["Si", 0.9907, 0.8016, 0.4437], ["Si", 0.6945, 0.6001, 0.7335], ["O", 0.1026, 0.2296, 0.0461], ["O", 0.6954, 0.4059, 0.1822], ["O", 0.171, 0.1994, 0.571], ["O", 0.1022, 0.9585, 0.2037], ["O", 0.6131, 0.9728, 0.233], ["Si", 0.9204, 0.8923, 0.9742], ["O", 0.6839, 0.9083, 0.4219], ["Si", 0.117, 0.5336, 0.9632], ["O", 0.7326, 0.6643, 0.8497], ["Si", 0.1926, 0.0809, 0.5116], ["O", 0.1446, 0.5142, 0.0994], ["O", 0.236, 0.5806, 0.9154], ["Si", 0.7167, 0.0651, 0.2032], ["O", 0.7665, 0.0531, 0.0836], ["O", 0.8091, 0.8547, 0.9007], ["O", 0.7854, 0.0882, 0.5081], ["O", 0.2827, 0.8123, 0.5869], ["O", 0.2424, 0.3394, 0.172], ["Si", 0.256, 0.1352, 0.8804], ["O", 0.2446, 0.471, 0.6459], ["O", 0.2582, 0.7995, 0.9406], ["Si", 0.1667, 0.8822, 0.8823], ["O", 0.7156, 0.6794, 0.6205], ["Si", 0.406, 0.7714, 0.2685], ["O", 0.4801, 0.754, 0.1569], ["O", 0.0038, 0.1578, 0.2463], ["O", 0.753, 0.601, 0.2704], ["O", 0.1556, 0.2173, 0.8387], ["O", 0.0124, 0.3621, 0.197], ["Si", 0.3201, 0.6853, 0.8958], ["Si", 0.5293, 0.3553, 0.4685], ["Si", 0.6747, 0.1558, 0.8108], ["Si", 0.1532, 0.8366, 0.2378], ["O", 0.7683, 0.1091, 0.7218], ["P", 0.1232, 0.4926, 0.6589], ["O", 0.1426, 0.9821, 0.5859], ["O", 0.4044, 0.9244, 0.7442], ["O", 0.8725, 0.2328, 0.102], ["O", 0.02, 0.6302, 0.9806], ["O", 0.3566, 0.1301, 0.7902], ["O", 0.926, 0.4981, 0.3725], ["O", 0.9528, 0.6243, 0.1946], ["Si", 0.4777, 0.5694, 0.3821], ["O", 0.7733, 0.2931, 0.5999], ["O", 0.6325, 0.841, 0.784], ["Si", 0.7056, 0.3064, 0.274], ["O", 0.357, 0.7088, 0.7674], ["O", 0.9582, 0.1797, 0.6104]]}, "structure_after_r2scan": {"lattice_angstrom": [[11.509, -0.252, -0.08], [-0.252, 11.934, -0.177], [-0.08, -0.177, 12.353]], "sites_fractional": [["O", 0.8049, 0.0464, 0.2971], ["O", 0.4633, 0.2291, 0.4531], ["O", 0.8419, 0.2881, 0.291], ["O", 0.8935, 0.709, 0.3966], ["O", 0.1178, 0.6031, 0.7129], ["O", 0.5278, 0.5306, 0.2733], ["O", 0.1364, 0.8726, 0.7523], ["Si", 0.1513, 0.4265, 0.2007], ["O", 0.6043, 0.5792, 0.088], ["O", 0.9263, 0.9211, 0.428], ["O", 0.4639, 0.0989, 0.6211], ["O", 0.4968, 0.8341, 0.3584], ["O", 0.3191, 0.1849, 0.0159], ["O", 0.428, 0.6659, 0.9689], ["Si", 0.0658, 0.2678, 0.9329], ["O", 0.0693, 0.4049, 0.9292], ["Si", 0.3778, 0.8013, 0.6815], ["Si", 0.1453, 0.8617, 0.6237], ["O", 0.152, 0.4837, 0.3197], ["O", 0.2057, 0.0115, 0.9159], ["O", 0.0336, 0.8542, 0.9279], ["Si", 0.0873, 0.2924, 0.571], ["O", 0.3172, 0.0528, 0.4589], ["Si", 0.6852, 0.3578, 0.667], ["Si", 0.8166, 0.9951, 0.4156], ["O", 0.576, 0.3771, 0.587], ["Si", 0.531, 0.6874, 0.0558], ["O", 0.11, 0.0845, 0.3935], ["O", 0.5832, 0.0624, 0.79], ["Si", 0.9942, 0.697, 0.0992], ["Si", 0.1117, 0.0805, 0.2647], ["Si", 0.8774, 0.6065, 0.3088], ["O", 0.2942, 0.8359, 0.256], ["O", 0.9199, 0.0175, 0.9993], ["O", 0.5451, 0.5855, 0.7], ["O", 0.9411, 0.2067, 0.9175], ["P", 0.9339, 0.2597, 0.2049], ["O", 0.4321, 0.4372, 0.4294], ["O", 0.6478, 0.2752, 0.763], ["O", 0.6433, 0.1852, 0.2406], ["Si", 0.8452, 0.179, 0.6082], ["O", 0.6333, 0.7703, 0.0047], ["Si", 0.5668, 0.669, 0.597], ["O", 0.1192, 0.3992, 0.6491], ["O", 0.0508, 0.3386, 0.4518], ["P", 0.5813, 0.9347, 0.3609], ["O", 0.0833, 0.5511, 0.5166], ["O", 0.2256, 0.1331, 0.2084], ["O", 0.7384, 0.4757, 0.7201], ["Si", 0.4533, 0.0507, 0.7426], ["Si", 0.0541, 0.4687, 0.415], ["Si", 0.6416, 0.5267, 0.2021], ["P", 0.6821, 0.7807, 0.8863], ["O", 0.1184, 0.7517, 0.1431], ["O", 0.7342, 0.155, 0.9203], ["O", 0.5355, 0.0313, 0.4278], ["O", 0.5537, 0.6198, 0.4741], ["Si", 0.4415, 0.106, 0.495], ["O", 0.4878, 0.7763, 0.6055], ["O", 0.0996, 0.7975, 0.3585], ["Si", 0.8438, 0.132, 0.9988], ["Si", 0.2347, 0.2228, 0.1126], ["O", 0.904, 0.797, 0.08], ["O", 0.6425, 0.35, 0.3873], ["O", 0.3718, 0.6502, 0.3438], ["O", 0.0368, 0.7955, 0.5613], ["Si", 0.9895, 0.8025, 0.4388], ["Si", 0.6847, 0.5981, 0.7307], ["O", 0.109, 0.2322, 0.0545], ["O", 0.6817, 0.3984, 0.1843], ["O", 0.1945, 0.2081, 0.5568], ["O", 0.0992, 0.9539, 0.2178], ["O", 0.601, 0.9702, 0.2432], ["Si", 0.9124, 0.8841, 0.9802], ["O", 0.6966, 0.9073, 0.417], ["Si", 0.1163, 0.5268, 0.9771], ["O", 0.7179, 0.6572, 0.8501], ["Si", 0.1897, 0.0838, 0.5019], ["O", 0.1574, 0.5107, 0.1036], ["O", 0.2273, 0.5781, 0.9149], ["Si", 0.7027, 0.068, 0.2083], ["O", 0.7439, 0.0598, 0.0892], ["O", 0.7994, 0.8499, 0.9016], ["O", 0.8128, 0.093, 0.506], ["O", 0.2685, 0.8084, 0.5969], ["O", 0.2557, 0.3412, 0.1807], ["Si", 0.2654, 0.1346, 0.8976], ["O", 0.2859, 0.5325, 0.5922], ["O", 0.2498, 0.8001, 0.9303], ["Si", 0.1592, 0.8856, 0.8803], ["O", 0.708, 0.683, 0.6288], ["Si", 0.404, 0.76, 0.275], ["O", 0.4771, 0.7419, 0.1659], ["O", 0.9991, 0.1561, 0.2361], ["O", 0.7424, 0.5944, 0.2725], ["O", 0.1675, 0.2187, 0.8559], ["O", 0.0179, 0.3614, 0.1989], ["Si", 0.313, 0.6863, 0.8931], ["Si", 0.5283, 0.3505, 0.4659], ["Si", 0.691, 0.1529, 0.7977], ["Si", 0.1531, 0.8339, 0.2442], ["O", 0.7941, 0.1194, 0.7144], ["P", 0.163, 0.5309, 0.6258], ["O", 0.1433, 0.9899, 0.5814], ["O", 0.3963, 0.9258, 0.7382], ["O", 0.8673, 0.2352, 0.1002], ["O", 0.0139, 0.6168, 0.9932], ["O", 0.3689, 0.129, 0.8124], ["O", 0.9275, 0.4977, 0.3651], ["O", 0.9462, 0.6236, 0.1976], ["Si", 0.4653, 0.5602, 0.3856], ["O", 0.7812, 0.2961, 0.5937], ["O", 0.6011, 0.8268, 0.8097], ["Si", 0.6985, 0.3069, 0.2763], ["O", 0.3551, 0.7085, 0.7717], ["O", 0.9825, 0.2096, 0.6139]]}, "run_times": ["r²SCAN and HSE06 on the channel's crystal in our DFT code (8 atoms): 8 s on 16 vCPUs (Intel Xeon).", "melt, quench and vibrations of the glass with PET-MAD, 6 runs (116 atoms): 1,612 to 3,331 s each on 4 vCPUs (AMD EPYC, Intel Xeon).", "r²SCAN relaxation of the glass in our DFT code, 6 runs (116 atoms): 200 to 483 s each on 16 vCPUs (AMD EPYC).", "levels of the glass in our DFT code, once with HSE06 and twice with dielectric-dependent PBE0, 6 runs (116 atoms): 255 to 432 s each on 16 vCPUs (AMD EPYC, Intel Xeon).", "melt and quench of the insulator on the channel with PET-MAD, 10 runs (287 atoms): 837 to 2,538 s each on 16 vCPUs (AMD EPYC, Intel Xeon).", "r²SCAN relaxation of the stack in our DFT code, 10 runs (383 atoms): 173 to 317 s each on 16 vCPUs (AMD EPYC)."]}